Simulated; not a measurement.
{"formula": "LiCaPb", "space_group": "P-6m2", "property": "orbital make-up of the electronic states", "method": {"name": "r²SCAN, with Löwdin's projections of the states", "program": "our DFT code", "known_error": "In our tests on 61 crystals, our DFT code and VASP agreed within 0.05 eV on a centre and 1 point on a share nine times in ten, but another choice of orbitals often changes a share by 10 to 60% of itself, and typically moves a centre by 0.1 eV, or by 0.3 for an early metal's d and 0.7 for a metal's p."}, "notes": ["Our DFT code projects the states on free atoms' orbitals, made orthogonal by Löwdin's method, and our own script averages over energy, so counts and shares are approximate.", "A shell's centre is the mean energy of the middle 80% of its filled states, over all its element's atoms, and its marks are the means around their 10% and 90% points. Its count includes its share of the bonds, so a formally empty shell has one too.", "Energies are from the Fermi level, and states are counted down to −17 eV. A shell may have gaps between its marks, so its centre is a mean and needn't be a level. Weight in a distant band can pull a mark far out, and the centre too.", "Densities of states are of both spins, and are converged to about 5%, except beside narrow peaks and in dips. Those at the Fermi level are averaged over about 0.1 eV, so beside a steep edge they take in its tail.", "The rest of the states lies in shells that aren't named, such as most elements' outer s, or in no orbital, as between the atoms. Most metals' empty p shells aren't projected on, so their neighbours' counts and shares take in part of that weight.", "The empty d shell of Ca is projected on for the shares, and not for the counts.", "The d shell of Ca is wide enough to take in part of the neighbours' states, so its weight at the Fermi level can be too high.", "These states are calculated without spin–orbit coupling, which would split Pb 6p."], "structure": {"cell": {"a": 4.946, "c": 10.957}, "sites": [["Li", "1a", 0, 0, 0], ["Li", "2h", "1/3", "2/3", 0.3039], ["Ca", "1f", "2/3", "1/3", 0.5], ["Ca", "2i", "2/3", "1/3", 0.1662], ["Pb", "1c", "1/3", "2/3", 0], ["Pb", "2g", 0, 0, 0.3478]], "relaxed_in": "r²SCAN", "starting_structure": "a measured one from the Crystallography Open Database"}, "values": {"filled_shells": {"Pb 6s": {"electrons_per_atom": 1.7, "centre_eV": -8.09, "lower_mark_eV": -8.8, "upper_mark_eV": -6.4}, "Pb 6p": {"electrons_per_atom": 4.0, "centre_eV": -1.18, "lower_mark_eV": -2.5, "upper_mark_eV": -0.3}}, "states_at_the_fermi_level_per_eV_per_atom": 0.33, "mean_states_per_eV_per_atom_in_ranges_from_the_fermi_level": {"−1.5 to 0 eV": 0.69, "−0.3 to 0 eV": 0.61, "0 to 0.3 eV": 0.22, "0 to 1.5 eV": 0.21}, "shares_at_the_fermi_level_percent": {"Pb 6p": 66, "Ca 3d": 28, "Pb 6s": 1, "the rest": 5}, "states_at_the_fermi_level_per_eV_per_atom_of_its_element": {"Ca 3d": 0.28, "Pb 6s": 0.007, "Pb 6p": 0.65}}, "ground_state": {"method": "r²SCAN", "program": "our DFT code", "energy_above_hull_meV_per_atom": 0, "magnetic_order": "none"}, "repeats": [{"of": "the analysis of the shells", "report": ["Our own script projected VASP's r²SCAN states of our DFT code's structure on free atoms' orbitals, made orthogonal by Löwdin's method, so counts and shares are approximate.", "Filled states per atom, of the shells that this analysis covers, with their centre, and in brackets their mean energies around the 10% and the 90% mark: Pb 6s, 1.7 electrons at −8.10 eV (−8.86 to −6.32); Pb 6p, 4.0 electrons at −1.18 eV (−2.50 to −0.27).", "Energies are from the Fermi level, and states are counted down to −17 eV. A shell may have gaps between its marks, and a little weight in a distant band can pull either one far out."]}, {"of": "the analysis of the Fermi level", "report": ["Our own script projected VASP's r²SCAN states of our DFT code's structure on free atoms' orbitals, made orthogonal by Löwdin's method, so counts and shares are approximate.", "States at the Fermi level, per eV and per atom of each element: Ca 3d 0.283, Pb 6s 0.008 and Pb 6p 0.661. So the states there are 28% Ca 3d, 1% Pb 6s, 66% Pb 6p and 5% in other orbitals. The d shell of Ca is wide enough to take in part of its neighbours' states, so its share can be too high.", "All the states, of both spins, per eV and atom: 0.332 at the Fermi level. Below it they average 0.607 over 0.3 eV and 0.685 over 1.5 eV, and above it 0.224 and 0.209.", "Within 1.5 eV of the Fermi level, and averaged over about 0.1 eV, that density is highest (0.94) at −0.30 eV, and stays above half of that from −1.43 to −0.12 eV. It is lowest (0.040) at +0.80 eV."]}], "notes_on_the_results": {"notes": ["Within 1.5 eV of the Fermi level the density of states, per eV and atom and averaged over about 0.1 eV, is highest (0.95) at −0.30 eV. It stays above half of that from −1.43 to −0.12 eV. Within 1.5 eV of the Fermi level it is lowest (0.040) at +0.80 eV."]}, "run_times": {"this_property": ["Our DFT code, r²SCAN single point with density of states, 2 runs (9 atoms, 256 k-points, 1,350-point k-mesh for the density of states): 16 to 19 s each on 16 vCPUs (AMD EPYC).", "Of these, the runs added for the analysis of the shells (methods run: r²SCAN) used 5.1 vCPU-minutes.", "Of these, the runs added for the analysis of the Fermi level (methods run: r²SCAN) used 4.3 vCPU-minutes.", "A calculation may also rest on runs that weren't added for it."]}}